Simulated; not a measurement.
{"formula": "Rb2InBr3", "space_group": "C2/c", "property": "spin–orbit splittings at the band edges", "method": {"name": "r²SCAN with spin–orbit coupling", "program": "dft", "known_error": "In our tests on 11 semiconductors with no atom heavier than tellurium, r²SCAN's split-off energies were typically 5% under the measured ones (in Carrier and Wei, arXiv:cond-mat/0403409), while its gaps are usually too narrow, and its spin splittings have had only one test against measurement (Sakano et al., arXiv:1205.3005)."}, "notes": ["The bands, and so the gap, were made self-consistent with spin–orbit coupling, with no atom moved.", "The crystal has an inversion, which with time reversal keeps every level twofold, so no band's spins are split.", "Coordinates of k are in the reciprocal axes of the conventional cell.", "The remaining notes are on the crystal's structure and ground state.", "The gap of a halide in r²SCAN+rVV10 is typically 25 to 35% too narrow, by our tests."], "caution": "The crystal's structure or ground state is in some doubt; see the notes after the results.", "structure": {"cell": {"a": 14.949, "b": 6.824, "c": 9.426, "beta": 108.25}, "sites": [["Rb", "8f", 0.1639, 0.0054, 0.0827], ["In", "4e", 0, 0.4599, 0.25], ["Br", "4e", 0, 0.8873, 0.25], ["Br", "8f", 0.1631, 0.4949, 0.5813]], "relaxed_in": "r²SCAN+rVV10", "starting_structure": "a calculated one from the Alexandria database"}, "values": {"r²SCAN_gap_without_the_coupling_eV": 3.3, "r²SCAN_gap_with_the_coupling_eV": 3.27, "valence_top_at": "near k = (0.25, 0.5, 0.29)", "conduction_bottom_at": "zone-boundary point k = (1, 0, 0)", "valence_spin_splitting_meV": 0, "valence_spin_splitting_coefficient_α_eV_Å": 0, "conduction_spin_splitting_meV": 0, "conduction_spin_splitting_coefficient_α_eV_Å": 0}, "ground_state": {"method": "r²SCAN+rVV10", "program": "dft", "energy_above_hull_meV_per_atom": 32, "magnetic_order": "none"}, "notes_on_the_results": {"notes": ["Without the coupling, neither edge is a threefold level that lies clear of the other bands, so no split-off energy is given.", "The remaining notes are on the crystal's structure and ground state.", "The crystal's relaxation moved far from the starting structure."]}, "run_times": {"this_property": ["r²SCAN single point, 2 runs (12 atoms): 18 s (30 k-points) and 34 s (96 k-points) on 4 vCPUs (Intel Xeon).", "r²SCAN single point with band energies, 2 runs (12 atoms, 30 k-points): 11 s (bands at 49 k-points) and 14 s (bands at 59 k-points) on 16 vCPUs (Intel Xeon).", "r²SCAN single point with band energies (12 atoms, 30 k-points, bands at 15 k-points): 29 s on 4 vCPUs (Intel Xeon).", "r²SCAN+SOC single point with band energies (12 atoms, 30 k-points, with a search for the band edges over many further k-points): 22 s on 16 vCPUs (Intel Xeon).", "Together these used 18 vCPU-minutes."]}}